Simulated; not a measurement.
{"formula": "NiZn", "space_group": "Pm-3m", "property": "plasma frequency and Fermi velocity", "method": {"name": "r²SCAN", "program": "The DFT code and BoltzTraP2 26.3.1", "known_error": "In our tests on 28 metals, its plasma frequencies missed the measured ones by 13% in the median and were mostly too high, most of all in the magnets Fe and FeSn, at 1.7 and 2.6 times the measured."}, "notes": ["BoltzTraP2 interpolated the bands from 280 irreducible k-points. The sums over the Fermi surface are at 300 K, without spin–orbit coupling. The plasma frequency is Drude's, unscreened. All electrons are taken to have one mean free path λ, which isn't calculated. Correlations that make electrons heavier are left out.", "These are the figures of the magnetic order that is given, and can change much with that order.", "The remaining notes are on the crystal's structure and ground state.", "A real form can lie above another if it is made at high pressure or temperature. DFT can also misrank two forms, as r²SCAN puts rutile above anatase, and hcp Co above bcc."], "caution": "The crystal's structure or ground state is in some doubt; see the notes after the results.", "structure": {"cell": {"a": 2.85}, "sites": [["Ni", "1a", 0, 0, 0], ["Zn", "1b", 0.5, 0.5, 0.5]], "relaxed_in": "r²SCAN", "starting_structure": "a calculated one from the Materials Project"}, "values": {"plasma_frequency_eV": 6.49, "rms_fermi_velocity_1e5_m_per_s": 7.16, "resistivity_times_mean_free_path_1e-16_ohm_m2": 9.02, "spin_polarisation_of_current_percent": 39}, "ground_state": {"method": "r²SCAN", "program": "dft", "energy_above_hull_meV_per_atom": 11, "magnetic_order": "ferromagnetic", "kind_of_order_is_decided_in_this_method": false}, "notes_on_the_results": {"notes": ["The mean plasma frequency is 5.41 eV for the majority spin and 3.58 eV for the minority spin, which add in squares. In these sums the two spins have 0.22 and 0.15 states per eV and atom, with root-mean-square velocities of 7.75 and 6.21 × 10⁵ m/s. With one relaxation time, the current's spin polarisation is 39%, in favour of the majority spin.", "The remaining notes are on the crystal's structure and ground state.", "The crystal lies 11 meV per atom above another structure of this formula, a measured one (COD 1538139) in space group P4/mmm.", "The magnetic order is undecided, since the lowest states are too close to rank with confidence. DFT often gives a metal weak moments that the real one lacks, so this one's may not be real."]}, "run_times": {"this_property": ["r²SCAN single point with band energies, 3 runs (2 atoms, 9,826 k-points, spin-polarised): from 11 s (bands at 140 k-points) to 15 s (bands at 280 k-points) on 4 vCPUs (AMD EPYC), summing to 37 s.", "BoltzTraP2, band interpolation and Boltzmann transport, 2 runs (2 atoms, 6 bands): 12 s (140 irreducible k-points) and 12 s (280 irreducible k-points) on 4 vCPUs (AMD EPYC).", "Together these used 4.1 vCPU-minutes."]}}